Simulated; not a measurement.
{"formula": "Sr4FeMoO8", "space_group": "C2/m", "property": "band gap and magnetic moments under pressure", "method": {"name": "r²SCAN+U (U = 2.5 eV on Fe and 2.7 eV on Mo), from cells of slightly less and more volume with the shape and atoms relaxed, at 0 K", "program": "dft", "known_error": "In our tests of r²SCAN on nine mostly stiff crystals without moments, the gap's dE/d ln V was on average 1.0 eV from the measured one and its dE/dP 7 meV per GPa, though a soft crystal's error per GPa can be many times that, and those tests say nothing of a magnet's slopes."}, "notes": ["The remaining notes are on the crystal's structure and ground state.", "The gap in r²SCAN+U may be too narrow, but a U on Mo or W can also open a gap in a crystal that is really a metal.", "r²SCAN+U can choose the wrong magnetic order, or give one to a crystal that really has none.", "With a U, an order of the d orbitals can distort a crystal far more than it really does."], "caution": "Some of these results are doubtful; see the notes after them.", "values": {"gap_slope_with_pressure_meV_per_GPa": -0.5, "gap_slope_with_log_volume_eV": 0.07, "least_direct_gap_slope_with_log_volume_eV": 0.06, "log_moment_slope_with_log_volume": 0.12, "hydrostatic_bulk_modulus_GPa": 133}, "structure": {"cell": {"a": 5.536, "b": 12.728, "c": 5.537, "beta": 90.97}, "sites": [["Sr", "4g", 0, 0.3519, 0], ["Sr", "4h", 0, 0.1462, 0.5], ["Fe", "2a", 0, 0, 0], ["Mo", "2d", 0, 0.5, 0.5], ["O", "4g", 0, 0.1615, 0], ["O", "4h", 0, 0.3397, 0.5], ["O", "4i", 0.2458, 0, 0.7454], ["O", "4i", 0.2613, 0, 0.2546]], "relaxed_in": "r²SCAN+U (U = 2.5 eV on Fe and 2.7 eV on Mo)", "starting_structure": "a calculated one from the Materials Project"}, "ground_state": {"method": "r²SCAN+U", "program": "dft", "energy_above_hull_meV_per_atom": 0, "band_gap_eV": 0.87, "magnetic_order": "antiferromagnetic"}, "notes_on_the_results": {"notes": ["With 2% less and more volume (steps of 0.02 in ln V), and the shape and atoms relaxed, in the same magnetic order, the pressure changes by +2.79 and −2.53 GPa, which is a bulk modulus of 133 GPa. Each 1% of volume changes a by 0.35%, b by 0.31% and c by 0.35%, and the angles too.", "The r²SCAN+U gap changes by −2 meV when squeezed and by +1 meV when stretched, so dE/d ln V is 0.07 eV and dE/dP is −0.5 meV per GPa.", "The gap stays direct, so the least direct gap has nearly the same slope.", "The integral of the spin density's size, which is 0.41 μB per atom, changes by −0.25% when squeezed and by +0.24% when stretched, so d ln m/d ln V is 0.12.", "A slope of under 1 eV in the volume is within the method's error, so even its sign is unsure.", "The remaining notes are on the crystal's structure and ground state.", "The crystal's relaxation began in space group Cmmm with 14 atoms in the primitive cell, and didn't keep that symmetry."]}, "run_times": {"this_property": ["r²SCAN+U relaxation in a fixed cell, 11 runs (28 atoms, 120 k-points, spin-polarised): from 72 s (4 steps) to 2.6 min (5 steps) on 16 vCPUs (AMD EPYC), summing to 21 min.", "r²SCAN+U single point with band energies, 3 runs (28 atoms, 120 k-points, bands at 73 k-points, spin-polarised): 58 to 70 s each on 16 vCPUs (AMD EPYC), summing to 3.1 min.", "Together these used 6.3 vCPU-hours."]}}